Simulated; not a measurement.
{"formula": "TbCmV2O8", "space_group": "I-4m2", "property": "band gap", "method": {"name": "HSE06, without phonons or spin–orbit coupling, but for the values that name the coupling", "program": "our DFT code", "known_error": "We have no test on such magnets, and in our tests on four magnetic dioxides of actinides HSE06 missed the measured gap by 0.3 eV on average."}, "notes": ["Real 4f levels can lie within the gap, and absorb light below it.", "That is with the moments along c, and is only an estimate, since a magnet's band edges may be other states in the two methods.", "The remaining notes are on the crystal's structure and ground state.", "Nearly all the compounds of Cm from which the hull is built are copies of like elements' compounds, so a missing competing phase is likelier than usual.", "Tb is calculated as trivalent, with its 4f electrons held in the core, so their moment and levels are left out. Its PAW file is pslibrary's, regenerated with an added f projector that was set by agreement with VASP.", "The ground state's values with spin–orbit coupling are our DFT code's without it, plus the changes that VASP finds in r²SCAN, since our DFT code can't add it with our PAW files that hold 4f electrons in the core.", "r²SCAN can choose the wrong magnetic order, or give one to a crystal that really has none."], "caution": "The crystal's structure or ground state is in some doubt; see the notes after the results.", "values": {"band_gap_eV": 4.04, "gap_type": "direct", "valence_top_at": "Γ", "conduction_bottom_at": "Γ", "least_direct_gap_eV": 4.04, "band_gap_with_spin_orbit_eV": 3.4}, "structure": {"cell": {"a": 7.23, "c": 6.349}, "sites": [["Tb", "2a", 0, 0, 0], ["Cm", "2c", 0, 0.5, 0.25], ["V", "2b", 0, 0, 0.5], ["V", "2d", 0, 0.5, 0.75], ["O", "8i", 0.1799, 0, 0.6742], ["O", "8i", 0.3155, 0, 0.0813]], "relaxed_in": "r²SCAN", "starting_structure": "a guess, made by putting other elements into another crystal's structure, with its cell estimated from like compounds, by learned potentials and a fit to DFT's volumes"}, "ground_state": {"method": "r²SCAN", "program": "our DFT code", "energy_above_hull_meV_per_atom": 4, "band_gap_eV": 2.49, "band_gap_with_spin_orbit_eV": 1.86, "magnetic_order_without_4f_moments": "ferromagnetic", "kind_of_order_is_decided_in_this_method": false}, "notes_on_the_results": {"notes": ["Both edges belong to the majority spin.", "The gap with spin–orbit coupling is HSE06's, less the 0.64 eV that the coupling takes from the gap in VASP's r²SCAN on this structure.", "The remaining notes are on the crystal's structure and ground state.", "Tb's filled 4f level can really lie above the anions' bands, and narrow the gap greatly. Tb₂O₃'s measured optical gap is 3.8 eV (quoted by Gillen et al., arXiv:1208.0503), while in our test HSE06 gave 5.1 with Tb's 4f shell frozen.", "The magnetic order is undecided, since the lowest states are too close to rank with confidence.", "The gap depends on the order: in r²SCAN and on the same k-points, another state, with opposed spins and no net moment, has a gap that is 0.11 eV wider.", "The ground state's band edges weren't searched for again with spin–orbit coupling, so its gap with that may be too wide."]}, "run_times": {"this_property": ["Our DFT code, HSE06 single point with band energies (12 atoms, 45 k-points, bands at 5 k-points, spin-polarised): 2.9 min on 16 vCPUs (Intel Xeon)."]}}